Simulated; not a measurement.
{"formula": "LaRh2IrAl4", "space_group": "R-3m", "property": "optical response and colour of a metal", "method": {"name": "r²SCAN", "program": "dft", "known_error": "In our tests on 21 metals, its reflectance near 633 nm missed the measured one by 4 percentage points in the median, but by 19 to 28 in copper, TiN and AuAl₂, and in an earlier test by 38 in VN."}, "notes": ["The spectrum is that of independent particles, without local fields or spin–orbit coupling. The free electrons' damping isn't calculated, but taken as 0.1 eV. The transitions between bands are smeared by 0.1 eV, and their lifetimes, which would smooth peaks and dips, are left out.", "A reflectance is a flat surface's at normal incidence, and the colour is that of its mirror reflection in daylight. They and ε are means over polarisations. The film is free-standing and has that mean ε, and the sunlight is AM1.5G. The sphere is far smaller than the wavelength, and a value for a range is a mean over photon energy. The dip is the lowest clear local minimum from 390 to 750 nm, and its place is only rough.", "r²SCAN misplaces the f levels of La, so the transitions from or to them are unreliable.", "The lowest plasmon is taken as the first energy at which ε₁ rises through zero with an ε₂ under 2, or under 5 if that zero is sharp. The strongest peak of energy loss can lie far higher. Over 8 eV ε₁ often grazes zero, so the plasmon can be many eV wide, and another zero could have counted. Its energy hasn't been tested against measurement."], "structure": {"cell": {"a": 4.197, "c": 27.541}, "sites": [["La", "3a", 0, 0, 0], ["Rh", "6c", 0, 0, 0.2302], ["Ir", "3b", 0, 0, 0.5], ["Al", "6c", 0, 0, 0.1341], ["Al", "6c", 0, 0, 0.4095]], "relaxed_in": "r²SCAN", "starting_structure": "a calculated one from the Alexandria database"}, "values": {"unscreened_plasma_energy_of_free_electrons_eV": 4.01, "least_unscreened_plasma_energy_over_polarisations_eV": 1.97, "polarisation_of_plasmon_and_onset": "across c", "lowest_plasmon_eV": 16.12, "interband_onset_eV": null, "reflectance_percent": {"450 nm": 48, "550 nm": 48, "633 nm": 44, "650 nm": 44}, "permittivity_at_633_nm": {"ε1": 2.8, "ε2": 12}, "dip_in_reflectance": {"wavelength_nm": 610, "reflectance_percent": 43}, "interband_ε2": {"0.5 eV": 42, "0.75 eV": 30, "1 eV": 35, "1.25 eV": 23, "1.5 eV": 15, "2 eV": 12, "3 eV": 9.3, "5 eV": 6.9}, "colour_CIELAB": {"L*": 74, "a*": -4, "b*": -1, "C*": 4}, "sunlight_absorbed_by_an_opaque_piece_percent": 46, "daylight_through_a_10_nm_film_percent": 30, "width_of_hyperbolic_range_eV": 0.0, "absorption_of_a_small_sphere_in_water_um2_per_um3": {"400 to 700 nm": 19, "700 to 1350 nm": 7.1}, "mean_interband_ε2_from_800_to_2500_nm": 28}, "ground_state": {"method": "r²SCAN", "program": "dft", "energy_above_hull_meV_per_atom": 98, "magnetic_order": "none"}, "notes_on_the_results": {"notes": ["The free electrons' plasma energy is 4.01 eV (4.7 across c and 2.0 along c). The plasmon is given for light polarised across c, where the crystal conducts best. That polarisation's ε₁ first rises through zero at 1.94 eV, but with an ε₂ of 12 that is too damped to count as a plasmon. The lowest zero that is sharp, or has little loss, is the plasmon at 16.12 eV.", "Up to 8 eV, the mean ε₂ of the transitions between bands has a local peak of 16 at 2.3 eV. For light polarised across c, the ε₂ of the transitions between bands is already over 1 at 0.3 eV, the lowest energy that is looked at, so no onset is given. A clear window, in which it stays under 1 just above the plasmon, is looked for only where the plasmon lies under 5 eV.", "At 633 nm, depending on the polarisation, it reflects 45% across c and 40% along c, a contrast of 5 points.", "The absorption of a small sphere of it in water has no strong, clear peak between 0.5 and 5 eV, but rises to 50 μm² per μm³ by 5 eV. The sphere's plasmon needs ε₁ near −3.5 and a small ε₂.", "From 0.3 eV, the lowest energy that is looked at, to 1.93 eV, ε₁ is negative for one polarisation and positive for another, and that is the widest of several such stretches. But to count as hyperbolic it has to be larger in size than ε₂ in both, and no such range is 0.05 eV wide. Within that stretch it comes nearest at 0.40 eV, where ε is −95 + 81i across c and 23 + 43i along c."]}, "run_times": {"this_property": ["r²SCAN single point with independent-particle optics (8 atoms, 512 k-points, 107 bands, k·p interpolation between the k-points): 55 s on 4 vCPUs (AMD EPYC)."]}}